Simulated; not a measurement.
{"formula": "CuAsS", "space_group": "Pnma", "property": "electron–phonon coupling and superconductivity", "method": {"name": "An attempt at harmonic phonons and their coupling to the electrons by linear response in r²SCAN, without spin–orbit coupling, and then at the isotropic Eliashberg equations, with an assumed μ* of 0.13, the conventional value (arXiv:cond-mat/9604124), which we take at the phonons' root mean square energy", "program": "dft"}, "notes": ["The DFT code relaxed the crystal again in r²SCAN, where its volume is the same. Linear response gave its harmonic phonons and their coupling to the electrons, on a mesh that stands for a supercell 11 Å wide. The electrons' smearing of 0.4 eV, with which the phonons were calculated, can hide a weak charge-density wave. For the sums over the Fermi surface, the phonons and their coupling were interpolated onto a much denser mesh.", "The remaining notes are on the crystal's structure and ground state.", "r²SCAN puts Cu's and Ag's filled d levels too high, so such a compound's gap is typically 0.6 to 1.1 eV too narrow, and can close."], "caution": "Some of these results are doubtful; see the notes after them.", "structure": {"cell": {"a": 11.34, "b": 3.77, "c": 5.41}, "sites": [["Cu", "4c", 0.1741, 0.25, 0.0672], ["As", "4c", 0.0134, 0.25, 0.3487], ["S", "4c", 0.3318, 0.25, 0.3273]], "relaxed_in": "r²SCAN", "starting_structure": "a measured one from the Crystallography Open Database"}, "values": {"electron_phonon_coupling_lambda": null, "superconducting_temperature_K": null}, "ground_state": {"method": "r²SCAN", "program": "dft", "energy_above_hull_meV_per_atom": 0, "magnetic_order": "none"}, "notes_on_the_results": {"notes": ["No value is given. It is a semimetal or a poor metal, with a plasma energy of 0.1 eV in r²SCAN, whose few carriers depend too much on the functional and the mesh.", "The run's numbers follow all the same. They may be far off.", "Coupling: λ = 0.02, with 0.01 states per eV per atom at r²SCAN's Fermi level. The density of states is averaged over much less than 0.1 eV, and a mean over that range differs from it. The phonons that couple have a logarithmic mean of 11.0 meV and a root mean square of 18.4 meV, so λ⟨ω²⟩ = 5 meV². That product goes inversely as the mass of the atoms that move, so it weighs light atoms most, and compares the strength of scattering only between crystals of like masses. The highest phonon is 46.8 meV.", "Phonons under 8.2 meV give half of λ. By wavevector, under 1% of the zone gives half. The three lowest of the 36 branches give 46%. By the atoms that move, Cu gives 0.01, As gives 0.01 and S gives 0.00.", "Transition: the isotropic Eliashberg equations give none down to 0.1 K with an assumed repulsion of μ* = 0.13, or even 0.10.", "The coupling makes the electrons 1 + λ = 1.02 times as heavy, and with that their heat capacity over the temperature is γ = 0.04 mJ/(mol K²) per formula unit. The bands alone give a plasma energy of E = 0.1 eV and a Fermi speed of v = 0.16 × 10⁶ m/s, in the mean over directions. With no isotropic transition, no gap, penetration depth or coherence length is given.", "With an eighth of the points on the mesh for the Fermi surface, λ comes out 64% higher. That is usually mostly the coarser mesh's own error, and no error bar. The density of states on the mesh for the Fermi surface is 75% above the converged one, so λ is probably about as much too high. The figure that is given for the states at the Fermi level is the converged one, and not the mesh's. The phonons' own mesh wasn't refined. The phonons were calculated directly at none of the wavevectors that would double the primitive cell, so an instability there could be missed."], "on_the_method": {"known_error": "In our tests on 39 superconductors it gave 0.3 to 5.5 times the measured transition temperature, and typically 1.3 times, on 20 its λ was typically 1.5 times the value inferred from experiment, and a few metals that hardly superconduct, or don't, got transitions of up to 12 K. Those runs had passed the checks that this one failed."}}, "run_times": {"this_property": ["r²SCAN single point, 2 runs (12 atoms): 10 s (36 k-points) and 31 s (378 k-points) on 4 vCPUs (AMD EPYC).", "r²SCAN relaxation (12 atoms, 180 k-points, 2 steps): 11 s on 16 vCPUs (AMD EPYC).", "r²SCAN DFPT electron–phonon coupling with its ground state, Boltzmann resistivity and Eliashberg equations (12 atoms, 243 k-points, 9-point q-mesh, 4,608-point fine k- and q-mesh): 3.6 h on 60 vCPUs (Intel Xeon).", "Together these used 217 vCPU-hours."]}}